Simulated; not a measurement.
{"formula": "SrYF5", "space_group": "C2/c", "property": "band gap", "method": {"name": "HSE06, without phonons or spin–orbit coupling, but for the values that name the coupling", "program": "dft"}, "structure": {"cell": {"a": 4.289, "b": 15.66, "c": 5.673, "beta": 93.2}, "sites": [["Sr", "4e", 0, 0.1766, 0.25], ["Y", "4e", 0, 0.4239, 0.25], ["F", "4e", 0, 0.8757, 0.25], ["F", "8f", 0.0081, 0.3106, 0.0007], ["F", "8f", 0.2354, 0.4617, 0.6028]], "relaxed_in": "r²SCAN", "starting_structure": "a calculated one, made by putting other elements into a structure from the Materials Project or the Crystallography Open Database and relaxing it with the learned potential PET-OMat"}, "values": {"band_gap_eV": 9.49, "gap_type": "direct", "valence_top_at": "Γ", "conduction_bottom_at": "Γ", "least_direct_gap_eV": 9.49, "band_gap_with_spin_orbit_eV": 9.49}, "ground_state": {"method": "r²SCAN", "program": "dft", "energy_above_hull_meV_per_atom": 16, "band_gap_eV": 8.04, "magnetic_order": "none"}, "notes_on_the_results": {"notes": ["Spin–orbit coupling doesn't change the gap in r²SCAN on this structure, and so is taken not to change HSE06's."], "on_the_method": {"known_error": "In our tests on 19 halides to which it gave over 6 eV, HSE06 was 2 eV narrower than the measured gap on average."}}, "run_times": {"this_property": ["HSE06 single point with band energies (14 atoms, 36 k-points, bands at 5 k-points): 23 s on 16 vCPUs (AMD EPYC).", "r²SCAN+SOC single point with band energies (14 atoms, 48 k-points, with a search for the band edges over many further k-points): 10 s on 16 vCPUs (AMD EPYC).", "Together these used 8.8 vCPU-minutes.", "Of these, the runs added for a study of the band edges with spin–orbit coupling (methods run: r²SCAN+SOC) used 2.7 vCPU-minutes.", "A calculation may also rest on runs that weren't added for it."]}}